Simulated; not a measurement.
{"material": "Li on GaP(001)", "family": "semiconductors under one contact", "design": {"semiconductor": "GaP", "face": "(001)", "contact": "Li"}, "name": "Li on GaP(001)", "semiconductor": "GaP", "semiconductor_face": "(001)", "contact": "Li", "contact_structure": "bcc", "contact_space_group": "Im-3m", "spin": "none, so any magnetic order is left out", "terminating_element": null, "segregated_element": null, "method": "Periodic cells of alternating semiconductor and contact, each with two interfaces and its own orientation of the contact, which takes the strain. The learned potential PET-MAD chose each cell's endings and arrangement. Our DFT code then relaxed all but the semiconductor's middle in r²SCAN (PAW, 480 eV). A barrier joins r²SCAN's Fermi level to the bulk's HSE06 band edges through the electrostatic potential in that middle, with spin–orbit coupling in the valence edge. It and the interface energy are means of the cell's two interfaces. The interface energy is against the bulk semiconductor and the strained contact, whose strain energy is the learned potential's, at the chemical potentials given, which are in the middle of any range that is left free, and against the pure element for any added atoms. That with no reservoir has each cell at the potentials that favour it least, of those that the two crystals allow. A relaxation has settled once its forces are under 0.12 eV/Å and the next step promises under 0.03 eV, or once they are under 0.35 eV/Å and two steps have gained under 0.03 eV.", "check_against_measurements": {"summary": "The calculated electron barriers were compared with 84 published values, for cleanly laid metals and a few silicides on 16 semiconductors, and their difference between two semiconductors under one contact was 0.42 eV off (root mean square), or 0.38 eV without two partly finished cases. Diamond, SiC, GaN and ZnO were then set aside, as their barriers had been 0.6 to 1.2 eV off in separate checks of changing the contact, and on the other eleven it was 0.30 eV off, against 0.58 eV for predicting none, with barriers that were 0.16 eV too low on average, and nearly 0.4 eV on ZnS, ZnTe and CdTe. The difference between two contacts on one III–V crystal was worse than predicting none, and so was that between two nitrides or other such compounds on Si or Ge. On Ge, counting a later comparison, six of the seven contacts that were calculated under 0.35 eV measure 0.49 to 0.60. The ordered alloys, InAs, GaSb, AlSb, AlP, BP, BAs, BeTe, CdSe, the polar faces of CdS, compound contacts on any of these but Si and Ge, hole barriers, interface energies and the effect of changing the face are unchecked.", "properties": {"electron barrier": {"bar": "missed, with an error in a change of 0.42 eV, against a bar of 0.40 and 1.50 for predicting no change, once two partly finished cases are counted", "least_change_taken_as_resolved": "0.45 eV"}}, "failed": {"a barrier's change between two contacts on one III–V crystal": "an error in a change of 0.22 eV, against a bar of 0.40 and 0.17 for predicting no change", "a barrier's change between two nitrides or other such compounds on Si or Ge": "an error in a change of 0.36 eV, against a bar of 0.40 and 0.26 for predicting no change"}}, "notes": ["every interface is clean and at 0 K; the search lets the outer 3 to 4 Å of each crystal mix, which for a reactive metal can take up most or all of the contact, as that may be only 11 Å thick", "the search is short and can miss the lowest arrangement, and the barriers have no image lowering or band bending", "the k-mesh is shifted to leave out the zone's centre, so states at a band's very edge aren't sampled; a negative barrier means that the Fermi level lies in the band, and its size is rough", "VASP supplied the band edges' small steps from the k-mesh to the true extrema, and the spin–orbit shift"], "caution": "Some of these results are doubtful; see the notes after them.", "electron_barrier_eV": 0.83, "hole_barrier_eV": 1.41, "hse06_band_gap_eV": 2.23, "interface_energy_J_per_m2": -2.53, "interface_energy_with_no_reservoir_J_per_m2": -1.97, "values_are": "means over the cells", "cells_without_a_result": 0, "barrier_standard_error_eV": 0.28, "barrier_standard_error_is": "from the difference between a cell's two interfaces", "chemical_potentials_against_the_elements_eV": {"Ga": -0.53, "P": -0.53, "Li": 0.0}, "cells": [{"contact_face": "(310)", "contact_strains_percent": [4.5, -0.8], "area_angstrom2": 59.4, "formula": "Ga30Li36P38", "electron_barrier_eV": 0.83, "hole_barrier_eV": 1.41, "interface_energy_J_per_m2": -2.53, "rough_electron_barriers_at_the_semiconductors_upper_and_lower_faces_from_the_field_in_its_middle_eV": [0.55, 1.11], "depth_of_the_deepest_atom_whose_bonding_differs_from_the_bulks_angstrom": 5.5, "k_mesh": [4, 4, 1], "largest_force_eV_per_angstrom": 0.115, "relaxation_settled": true, "thickest_mixed_layer_angstrom": 4.9, "contact_atoms": 36, "contact_atoms_over_3.6_angstrom_from_the_semiconductors": 1, "structure_from_the_learned_potential": {"lattice_angstrom": [[7.707, 0.0, 0.0], [0.0, 7.707, 0.0], [-2.572, -0.055, 31.405]], "species": ["Li", "P", "Li", "P", "P", "P", "Li", "Li", "Li", "Li", "Li", "Li", "Li", "Ga", "Ga", "Li", "Li", "Li", "P", "P", "P", "P", "Ga", "Ga", "Ga", "Ga", "P", "P", "P", "P", "Ga", "Ga", "Ga", "Ga", "P", "P", "P", "P", "Ga", "Ga", "Ga", "Ga", "P", "P", "P", "P", "Ga", "Ga", "Ga", "Ga", "P", "P", "P", "P", "Ga", "Ga", "Ga", "Ga", "P", "P", "P", "P", "Ga", "Ga", "Ga", "Ga", "P", "P", "P", "P", "Ga", "Ga", "Ga", "Ga", "Li", "Li", "P", "P", "Li", "P", "Li", "P", "Li", "Li", "Li", "Li", "Li", "Li", "Li", "P", "Li", "Li", "Li", "Li", "P", "Li", "Li", "Li", "Li", "Li", "Li", "Li", "Li", "Li"], "cartesian_positions_angstrom": [[2.599, 0.351, -12.675], [0.302, 1.757, -11.902], [4.628, 4.744, -12.266], [2.35, 5.45, -11.84], [4.238, 1.713, -11.052], [6.333, 5.704, -10.75], [6.196, 3.117, -10.489], [0.653, 7.003, -11.132], [3.907, 6.895, -10.641], [0.852, 4.302, -10.209], [6.23, 0.481, -9.95], [1.99, 1.517, -9.875], [3.599, 3.984, -10.042], [2.695, 5.851, -8.445], [5.169, 5.746, -8.625], [4.346, 1.799, -8.416], [7.589, 1.932, -7.924], [7.698, 5.941, -8.161], [1.881, 3.77, -7.722], [1.911, 0.149, -7.614], [5.78, 3.741, -7.589], [5.838, 0.023, -7.513], [3.856, 3.835, -6.15], [3.862, 0.01, -6.115], [-0.014, 3.881, -6.117], [0.037, -0.013, -6.061], [3.854, 5.781, -4.769], [3.854, 1.927, -4.769], [0.0, 5.781, -4.769], [0.0, 1.927, -4.769], [5.781, 1.927, -3.406], [5.781, 5.781, -3.406], [1.927, 1.927, -3.406], [1.927, 5.781, -3.406], [5.781, 3.854, -2.044], [5.781, 0.0, -2.044], [1.927, 3.854, -2.044], [1.927, 0.0, -2.044], [0.0, 0.0, -0.681], [0.0, 3.854, -0.681], [3.854, 0.0, -0.681], [3.854, 3.854, -0.681], [0.0, 1.927, 0.681], [0.0, 5.781, 0.681], [3.854, 1.927, 0.681], [3.854, 5.781, 0.681], [1.927, 5.781, 2.044], [1.927, 1.927, 2.044], [5.781, 5.781, 2.044], [5.781, 1.927, 2.044], [1.927, 0.0, 3.406], [1.927, 3.854, 3.406], [5.781, 0.0, 3.406], [5.781, 3.854, 3.406], [3.854, 3.854, 4.769], [3.854, 0.0, 4.769], [7.708, 3.854, 4.769], [7.708, 0.0, 4.769], [3.862, 5.779, 6.162], [3.844, 1.927, 6.144], [7.711, 5.779, 6.111], [7.702, 1.927, 6.146], [5.826, 5.766, 7.484], [5.767, 1.928, 7.494], [1.899, 5.795, 7.468], [1.922, 1.936, 7.498], [5.845, 7.704, 8.861], [1.947, -0.004, 8.909], [1.873, 3.881, 8.897], [5.752, 3.841, 8.896], [3.952, 7.091, 10.077], [0.012, -0.019, 10.314], [3.822, 4.514, 10.107], [7.641, 3.882, 10.311], [5.133, 1.965, 11.367], [2.349, 1.978, 10.677], [-0.117, 5.794, 11.79], [7.744, 1.923, 11.794], [2.278, 6.036, 11.642], [3.934, 0.054, 12.42], [6.376, 7.747, 12.9], [3.657, 3.818, 12.454], [5.117, 5.747, 11.942], [1.166, 3.94, 13.001], [6.251, 3.805, 12.928], [2.446, 1.702, 13.166], [3.327, 5.868, 13.879], [0.218, 6.084, 14.333], [7.474, 1.817, 14.342], [7.128, 3.952, 15.207], [4.506, 3.437, 14.891], [5.657, 5.765, 15.579], [1.659, 3.456, 15.966], [4.537, 0.491, 14.914], [6.961, 0.056, 15.86], [6.406, 2.287, 16.82], [1.704, 0.403, 16.165], [3.155, 5.698, 16.818], [5.27, 0.08, 17.564], [-0.065, 5.573, 17.086], [3.295, 2.26, 18.234], [5.235, 4.414, 18.805], [-0.098, 2.942, 19.214], [3.233, -0.021, 19.182]]}, "structure_relaxed_in_r2scan": {"lattice_angstrom": [[7.707, 0.0, 0.0], [0.0, 7.707, 0.0], [-2.519, 0.439, 32.086]], "species": ["Li", "P", "Li", "P", "P", "P", "Li", "Li", "Li", "Li", "Li", "Li", "Li", "Ga", "Ga", "Li", "Li", "Li", "P", "P", "P", "P", "Ga", "Ga", "Ga", "Ga", "P", "P", "P", "P", "Ga", "Ga", "Ga", "Ga", "P", "P", "P", "P", "Ga", "Ga", "Ga", "Ga", "P", "P", "P", "P", "Ga", "Ga", "Ga", "Ga", "P", "P", "P", "P", "Ga", "Ga", "Ga", "Ga", "P", "P", "P", "P", "Ga", "Ga", "Ga", "Ga", "P", "P", "P", "P", "Ga", "Ga", "Ga", "Ga", "Li", "Li", "P", "P", "Li", "P", "Li", "P", "Li", "Li", "Li", "Li", "Li", "Li", "Li", "P", "Li", "Li", "Li", "Li", "P", "Li", "Li", "Li", "Li", "Li", "Li", "Li", "Li", "Li"], "cartesian_positions_angstrom": [[2.727, 0.195, -12.712], [0.354, 1.395, -12.247], [4.665, 4.878, -12.801], [2.29, 5.265, -12.496], [4.252, 1.479, -11.194], [6.207, 5.42, -10.868], [6.311, 2.824, -10.863], [0.741, 6.674, -11.125], [3.793, 6.603, -10.875], [1.032, 4.373, -10.375], [6.145, 0.193, -10.059], [2.013, 1.216, -10.029], [3.87, 3.993, -10.464], [2.322, 5.997, -8.854], [4.948, 5.708, -8.649], [4.362, 1.774, -8.51], [7.737, 1.949, -7.932], [7.51, 5.706, -8.344], [1.862, 3.851, -7.689], [1.993, 0.214, -7.521], [5.72, 3.73, -7.573], [5.854, -0.019, -7.564], [3.772, 3.828, -6.182], [3.876, 0.02, -6.127], [-0.015, 3.889, -6.149], [0.083, -0.031, -6.118], [3.854, 5.781, -4.769], [3.854, 1.927, -4.769], [0.0, 5.781, -4.769], [0.0, 1.927, -4.769], [5.781, 1.927, -3.406], [5.781, 5.781, -3.406], [1.927, 1.927, -3.406], [1.927, 5.781, -3.406], [5.781, 3.854, -2.044], [5.781, 0.0, -2.044], [1.927, 3.854, -2.044], [1.927, 0.0, -2.044], [0.0, 0.0, -0.681], [0.0, 3.854, -0.681], [3.854, 0.0, -0.681], [3.854, 3.854, -0.681], [0.0, 1.927, 0.681], [0.0, 5.781, 0.681], [3.854, 1.927, 0.681], [3.854, 5.781, 0.681], [1.927, 5.781, 2.044], [1.927, 1.927, 2.044], [5.781, 5.781, 2.044], [5.781, 1.927, 2.044], [1.927, 0.0, 3.406], [1.927, 3.854, 3.406], [5.781, 0.0, 3.406], [5.781, 3.854, 3.406], [3.854, 3.854, 4.769], [3.854, 0.0, 4.769], [7.708, 3.854, 4.769], [7.708, 0.0, 4.769], [3.856, 5.777, 6.172], [3.844, 1.927, 6.158], [7.709, 5.774, 6.093], [7.703, 1.929, 6.138], [5.838, 5.76, 7.491], [5.781, 1.924, 7.508], [1.874, 5.774, 7.488], [1.909, 1.927, 7.519], [5.861, 7.695, 8.855], [1.884, -0.014, 8.898], [1.855, 3.861, 8.916], [5.789, 3.84, 8.9], [3.907, 7.136, 10.006], [-0.018, -0.003, 10.396], [3.829, 4.456, 10.083], [7.651, 3.879, 10.39], [5.156, 1.989, 11.431], [2.419, 1.911, 10.916], [-0.104, 5.807, 11.851], [7.717, 1.93, 11.861], [2.299, 5.976, 11.598], [3.878, 0.084, 12.269], [6.156, 7.732, 13.236], [3.703, 3.856, 12.439], [5.124, 5.801, 11.8], [1.243, 3.942, 13.155], [6.281, 3.907, 13.024], [2.523, 1.605, 13.426], [3.359, 6.005, 13.85], [0.304, 6.131, 14.484], [7.512, 1.817, 14.455], [7.162, 3.95, 15.312], [4.499, 3.412, 14.88], [5.615, 5.687, 15.659], [1.709, 3.509, 16.08], [4.284, 0.508, 15.707], [6.706, 0.054, 15.86], [6.336, 2.303, 17.064], [1.393, 0.44, 16.415], [3.173, 5.85, 16.807], [5.827, -0.317, 18.224], [-0.063, 5.588, 17.165], [3.284, 2.381, 18.646], [5.245, 4.639, 19.229], [-0.04, 3.228, 19.627], [3.429, 0.116, 19.62]]}}], "notes_on_the_results": {"notes": ["in cell 1 the two interfaces together are rich in the semiconductor's anions, as the search could choose among a face's endings and add atoms; a real contact with fewer to draw on could have another barrier", "in its cell the two crystals have mixed, so the interface isn't abrupt: the barrier there is that of the mixed layer found, and not of the contact's own crystal and face, and the interface energy includes the heat of that reaction, as far as this thin cell and short search let it go", "the search could add or remove atoms at the chemical potentials given, as if from a reservoir, and the interface energy includes what that gained; had the two crystals been their only source, with pure elements left over, the same cells would give −1.97 J/m², or less if those elements reacted in turn", "in cell 1 the thin contact has sheared, changed its structure or lost its order, as most atoms in its middle have left its crystal's sites, and the interface energy includes what that gained"]}, "run_times": ["structure search with the learned potential PET-MAD, 6 runs (103 to 136 atoms): 388 to 594 s each on 16 vCPUs (AMD EPYC, Intel Xeon).", "r²SCAN relaxation in our DFT code (104 atoms): 150 s on 16 vCPUs (AMD EPYC).", "r²SCAN single point in our DFT code (104 atoms): 140 s on 16 vCPUs (AMD EPYC)."]}